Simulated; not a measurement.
{"property": "segregation of a dopant, solute or vacancy to a planar fault", "host": "Ag", "host_structure": "fcc", "fault": "coherent twin boundary on (1 1 1)", "guest": "Ga on a site of Ag", "series": ["Guests on sites of Ag at the coherent twin boundary on (1 1 1) in fcc Ag"], "definition": "A segregation energy is that of the cell with the guest at a site, less that with it at the reference, 7.1 Å from the fault's middle. A negative one means that the fault binds the guest.", "method": "r²SCAN in VASP 6.6.1, with plane waves and PAW, in a fixed periodic cell of 168 sites, in which the faults lie 17 Å apart and the guest 10.1 Å from its images. The learned potential PET-MAD, which knows no charge, relaxed 12 starts, with the guest or its neighbours pushed off each site. r²SCAN relaxed every atom, from each ideal site, with no shake to break a start's symmetry. It took the PAW files Ag and Ga_d, and our own optimiser moved the atoms. Any Bader charges are critic2's, on VASP's grid, and any moments are within the PAW spheres. The plane waves had a cutoff of 350 eV, with Gaussian smearing of 0.2 eV, and energies are taken to zero width. It was relaxed on 4×4×1 k-points, and its energy is on 6×6×2. Each final structure was run with and without spin, on the coarser mesh, and the lower state kept. PBEsol and RPBE repeated the main sites as single points on r²SCAN's structures, at 350 and 350 eV. The structures were scaled by 0.987 for PBEsol and 1.026 for RPBE, which brings the pure host to that functional's own volume. There is no spin–orbit coupling, and no vibration or temperature. Neighbours are listed out to 3.54 Å, or to 1.22 times the nearest one's distance if that is more. The clean fault's and the perfect crystal's values are from smaller cells, with their own meshes and cutoffs.", "known_errors": "No segregation energy has been checked directly. The changes that they imply in an intrinsic fault's energy missed their check against four measured alloys of Cu and Ag, with 5 to 10% of solute: all fell, as measured, but the median error was 75% (8 mJ/m²), and the three of Cu fell too far. Wider or longer cells, or denser k-meshes, moved the energies of ten substitutional solutes in nonmagnetic elemental metals by 0.005 eV (5%) on average, and at most by 0.02. Larger cells weren't tried in compounds. A search with three times the starts and no symmetry changed one of 13 cases drawn at random, none of them an interstitial, by over 0.01 eV. That was Ni in TiN, by 0.06, which can leave its site in several directions. A metal's expansion is an estimate, corrected by the finer mesh's stress and a guessed stiffness, and can differ by 0.05 Å from its relaxed structure's. Any checks and tests that are quoted were made in another program, our DFT code, on like cells. On six nonmagnetic solutes in metals, the two programs' segregation energies differed on average by 0.005 eV (6%) in r²SCAN, and 0.006 (9%) in PBEsol and RPBE.", "segregation_energy_on_the_site_nearest_the_fault's_middle_eV": {"r2SCAN": -0.019, "PBEsol": -0.026, "RPBE": -0.015}, "agreement": "The methods agree on the sign. They span 0.011, or 55% of their mean size.", "sites": [{"height_ang": 0.0, "segregation_energy_eV": {"r2SCAN": -0.019, "PBEsol": -0.026, "RPBE": -0.015}, "r2SCAN": {"without_the_guest": {"stacking": "hexagonal", "neighbours_ang": "6 Ag at 2.904, 6 Ag at 2.909"}, "neighbours_ang": "12 Ag at 2.887", "move_off_the_site_ang": 0.0, "bader_charge_e": 0.3, "segregation_on_the_coarser_mesh_eV": -0.014}}, {"height_ang": -2.38, "segregation_energy_eV": {"r2SCAN": 0.0, "PBEsol": -0.008, "RPBE": 0.0}, "r2SCAN": {"without_the_guest": {"stacking": "cubic", "neighbours_ang": "9 Ag at 2.904, 3 Ag at 2.909"}, "neighbours_ang": "12 Ag at 2.889", "move_off_the_site_ang": 0.0, "bader_charge_e": 0.3, "segregation_on_the_coarser_mesh_eV": 0.004}}, {"height_ang": -4.75, "segregation_energy_eV": {"r2SCAN": 0.0}, "r2SCAN": {"without_the_guest": {"stacking": "cubic", "neighbours_ang": "12 Ag at 2.905"}, "neighbours_ang": "12 Ag at 2.887", "move_off_the_site_ang": 0.0, "bader_charge_e": 0.3, "segregation_on_the_coarser_mesh_eV": 0.004}}, {"height_ang": -7.12, "role": "the reference", "stands_at_eV": 0.0, "r2SCAN": {"without_the_guest": {"stacking": "cubic", "neighbours_ang": "12 Ag at 2.905"}, "neighbours_ang": "12 Ag at 2.887", "move_off_the_site_ang": 0.0, "bader_charge_e": 0.3}}], "clean_fault_r2SCAN": {"energy_mJ_per_m2": 9.3, "expansion_along_the_normal_ang": 0.01, "volume_for_each_site_ang3": 17.33}, "perfect_crystal_r2SCAN": {"space_group": "Fm-3m (225)", "unstrained_cell_to_which_the_indices_refer": {"a_ang": 4.106, "b_ang": 4.106, "c_ang": 4.106, "alpha": 90.0, "beta": 90.0, "gamma": 90.0}, "bulk_modulus_at_fixed_shape_and_sites_GPa": 103}, "structures_r2SCAN": {"about": "The atoms are those nearest the guest, in Å from it, with z along the fault's normal.", "cell_ang": [[8.711, -5.029, 0.0], [0.0, 10.058, 0.0], [0.0, 0.0, 33.229]], "at_a_height_of_0.0_ang": ["Ga 0.000 0.000 0.000", "Ag 1.442 0.833 -2.358", "Ag 1.442 0.833 2.358", "Ag 0.000 -1.666 -2.358", "Ag 0.000 -1.666 2.358", "Ag -1.442 0.833 -2.358", "Ag -1.442 0.833 2.358", "Ag 1.441 2.502 0.000", "Ag 2.888 -0.003 0.000", "Ag -1.447 -2.499 0.000", "Ag 1.447 -2.499 0.000", "Ag -2.888 -0.003 0.000", "Ag -1.441 2.502 0.000", "Ag -2.913 -1.682 -2.381", "Ag -2.913 -1.682 2.381", "Ag 2.913 -1.682 -2.381", "Ag 2.913 -1.682 2.381", "Ag 0.000 3.363 -2.381", "Ag 0.000 3.363 2.381", "Ag 4.352 2.513 0.000", "Ag 0.000 -5.026 0.000", "Ag -4.352 2.513 0.000", "Ag 2.899 3.351 -2.374", "Ag 2.899 3.351 2.374", "Ag 4.352 0.835 -2.374", "Ag 4.352 0.835 2.374", "Ag -1.450 -0.837 -4.740", "Ag -1.450 -0.837 4.740", "Ag -1.453 -4.186 -2.374", "Ag -1.453 -4.186 2.374"], "at_the_reference": ["Ga 0.000 0.000 0.000", "Ag -1.443 -0.833 2.357", "Ag 1.443 -0.833 2.357", "Ag 0.000 1.666 2.357", "Ag 1.442 0.833 -2.360", "Ag 1.444 2.501 -0.002", "Ag 2.888 0.000 -0.002", "Ag -1.444 -2.501 -0.002", "Ag 0.000 -1.665 -2.360", "Ag 1.444 -2.501 -0.002", "Ag -2.888 0.000 -0.002", "Ag -1.442 0.833 -2.360", "Ag -1.444 2.501 -0.002", "Ag 2.911 1.681 2.377", "Ag 0.000 -3.361 2.377", "Ag -2.911 1.681 2.377", "Ag -2.911 -1.681 -2.380", "Ag 2.911 -1.681 -2.380", "Ag 0.000 3.361 -2.380", "Ag -4.351 -0.836 2.367", "Ag -2.899 -3.351 2.367", "Ag 2.899 -3.351 2.367", "Ag 4.351 -0.836 2.367", "Ag -1.452 4.186 2.367", "Ag 1.452 4.186 2.367", "Ag 1.450 0.837 4.738", "Ag 2.899 3.351 -2.371", "Ag 4.351 0.836 -2.371", "Ag -1.452 -4.186 -2.371", "Ag 0.000 -1.674 4.738"]}, "run_times": ["r²SCAN relaxation of the perfect crystal, in VASP (1 atoms): 360 s on 16 vCPUs (AMD EPYC).", "r²SCAN relaxation of a fault, with single points of it and of the perfect crystal, in VASP (14 atoms): 1,988 s on 32 vCPUs (AMD EPYC).", "a search of a guest's sites and forms on the learned potential PET-MAD (168 atoms): 40 s on 16 vCPUs (Intel Xeon).", "r²SCAN runs of the wide cell without a guest, in VASP, 2 runs (168 atoms): 3,866 to 20,328 s each on 32 vCPUs (AMD EPYC, Intel Xeon).", "r²SCAN relaxation and single point of a guest at one site, in VASP, 4 runs (168 atoms): 14,365 to 17,101 s each on 32 vCPUs (AMD EPYC, Intel Xeon).", "PBEsol search for the perfect crystal's volume, in VASP (1 atoms): 79 s on 16 vCPUs (AMD EPYC).", "PBEsol single points on r²SCAN's structures, in VASP, 3 runs (168 atoms): 5,558 to 7,374 s each on 32 vCPUs (AMD EPYC, Intel Xeon).", "RPBE search for the perfect crystal's volume, in VASP (1 atoms): 108 s on 16 vCPUs (AMD EPYC).", "RPBE single points on r²SCAN's structures, in VASP, 3 runs (168 atoms): 5,976 to 7,558 s each on 32 vCPUs (Intel Xeon)."]}